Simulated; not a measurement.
{"formula": "Sr5Ag2Ga2", "space_group": "Cmce", "property": "electric field gradients and quadrupole couplings", "method": {"name": "r²SCAN", "program": "dft", "known_error": "In our tests on 74 crystals, 83 quadrupole couplings of various elements lay typically 10% from the measured ones, and within 25% four times in five, though small ones can be far off."}, "notes": ["The gradients are for atoms at rest. Vzz is the tensor's principal value of largest size. A coupling is the size of eQVzz/h, for the isotope's tabulated quadrupole moment Q (Stone, IAEA, INDC(NDS)-0833, 2021). A site's number counts its element's sites in the structure's order."], "caution": "Some of these results are doubtful; see the notes after them.", "structure": {"cell": {"a": 16.869, "b": 8.318, "c": 8.583}, "sites": [["Sr", "4a", 0, 0, 0], ["Sr", "16g", 0.138, 0.1733, 0.328], ["Ag", "8d", 0.2033, 0, 0], ["Ga", "8f", 0, 0.105, 0.6079]], "relaxed_in": "r²SCAN", "starting_structure": "a calculated one from the Alexandria database"}, "values": {"sites": {"Sr1": {"Vzz_1e21_V_per_m2": 2.15, "asymmetry": 0.76, "isotope": "87Sr", "quadrupole_coupling_size_MHz": 15.9, "highest_NQR_line_MHz": 2.52}, "Sr2": {"Vzz_1e21_V_per_m2": 1.8, "asymmetry": 0.89, "isotope": "87Sr", "quadrupole_coupling_size_MHz": 13.3, "highest_NQR_line_MHz": 2.07}, "Ag": {"Vzz_1e21_V_per_m2": 2.08, "asymmetry": 0.94}, "Ga": {"Vzz_1e21_V_per_m2": -5.89, "asymmetry": 0.53, "Vzz_axis": "towards a neighbouring Ga", "isotope": "69Ga", "quadrupole_coupling_size_MHz": 24.4, "highest_NQR_line_MHz": 12.7}}}, "ground_state": {"method": "r²SCAN", "program": "dft", "energy_above_hull_meV_per_atom": 65, "magnetic_order": "none"}, "notes_on_the_results": {"notes": ["By Löwdin's projections, Ga's p orbital along the axis of Vzz holds 0.84 electrons, and the two across it 0.82 each on average. These counts move charge from anions to cations, so they compare only between sites with like neighbours, and to about 0.03 electron. In our tests an imbalance of under 0.2 electron followed the gradient poorly.", "At Sr1, Sr2 and Ag, a coarser mesh of k-points may change the gradient by up to a quarter, or by 0.04 × 10²¹ V/m² where it is small.", "Where the asymmetry is near 1, Vzz's sign and axis say little."]}, "run_times": {"this_property": ["r²SCAN single point with electric field gradients, 2 runs (18 atoms): 15 s (144 k-points) and 34 s (320 k-points) on 16 vCPUs (AMD EPYC).", "r²SCAN single point (18 atoms, 144 k-points): 30 s on 16 vCPUs (AMD EPYC).", "Together these used 21 vCPU-minutes."]}}